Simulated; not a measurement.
{"material": "amorphous Hf₈₈Al₁₂ oxide", "family": "amorphous high-κ oxides", "design": {"base": "Hf", "second": "Al", "second_percent": 12, "third": null, "third_percent": 0, "fourth": null, "fourth_percent": 0, "nitrogen": 0}, "nominal_atomic_percent": {"Al": 4.08, "Hf": 29.93, "O": 65.99}, "method": "One cell of this glass, which learned potentials quenched from the melt and DFT then relaxed. One cell's values scatter about the glass's. Springs kept the hot anions from pairing. So fast a quench leaves more disorder than a real glass has, and the composition may really crystallise or unmix. VASP then calculated the cells in r²SCAN+rVV10 at one k-point, without spin. A cell counts as relaxed if no force is over 0.15 eV/Å. A learned potential proposes how the ions follow a strain or a field, and directions in which it slides are pinned. That can leave one cell's modulus a fifth too high. The moduli are Voigt's averages, an upper bound. Neighbours are counted within 1.32 times the cation's usual distance to its three nearest anions, and their means are over the cations. The mean bond length averages each kind of bond's median. The formation energy is from the elements' crystals and molecules, whose runs had their own cutoff and k-meshes, with no correction. The electrons' responses are plain r²SCAN's. The spectrum is of independent electrons on a finer mesh, with the empty bands raised by HSE06's shift. Tauc's line is fitted where α is 30,000 to 200,000 per cm, and no gap is given where it ends well below the cells' lowest transitions. The index is at 633 nm, from ε∞ in a finite field, with that spectrum's dispersion.", "check_against_measurements": {"summary": "Against measurements on dense films and bulk glasses of oxides and oxynitrides, this method's mean error, and its root-mean-square error in a change, were: density 1% low and 5% (45 cases); Young's modulus 18% low and 21% (29 cases); index 1% high and 3% (34 cases); dielectric constant κ 3% low and 37% (76 cases); Tauc gap 13% low and 23% (31 cases, and 1 with no value). Over amorphous materials of all sorts, they were 1% high and 2% for 50 bond lengths, and 1% high and 13% for 53 coordination numbers. No formation energy or thermal conductivity was compared.", "properties": {"density": {"bar": "met", "least_change_taken_as_resolved": "12%"}, "Young's modulus": {"bar": "missed, with an error in a change of 21% (23% among films), against a bar of 11% and 64% for predicting no change", "least_change_taken_as_resolved": "26%"}, "refractive index": {"bar": "missed, with an error in a change of 4.1% among films, against a bar of 3.5% and 19% for predicting no change", "least_change_taken_as_resolved": "7%"}, "dielectric constant κ": {"bar": "missed, with an error in a change of 37% (45% among films), against a bar of 15% and 90% for predicting no change", "least_change_taken_as_resolved": "57%"}, "Tauc gap": {"bar": "missed, with an error in a change of 23%, against a bar of 9% and 39% for predicting no change", "least_change_taken_as_resolved": "26%"}, "mean bond length": {"bar": "missed, with an error in a change of 2.7% among films, against a bar of 2% and 22% for predicting no change", "least_change_taken_as_resolved": "4%"}, "mean coordination number": {"bar": "missed, with an error in a change of 13% (15% among films), against a bar of 10% and 69% for predicting no change", "least_change_taken_as_resolved": "17%"}}}, "atoms_in_the_cell": {"Al": 4, "Hf": 30, "O": 66}, "density_g_per_cm3": 8.918, "youngs_modulus_gpa": 133.247, "mean_coordination": 6.088, "mean_bond_length_angstrom": 2.075, "formation_energy_ev_per_atom": -3.646, "bulk_modulus_gpa": 132.242, "shear_modulus_gpa": 50.015, "failures": [], "structure_from_the_learned_potential": {"cubic_cell_side_angstrom": 10.694, "positions_angstrom": {"Al": [[4.129, 10.511, 2.964], [2.276, 8.112, 1.665], [3.9, 2.774, 10.217], [4.967, 3.861, 7.877]], "Hf": [[7.208, 7.476, 10.082], [0.416, 2.483, 6.604], [10.276, 6.054, 0.156], [4.625, 5.333, 2.411], [0.737, 5.639, 7.336], [8.0, 6.481, 2.692], [6.872, 4.152, 10.57], [0.005, 2.886, 9.956], [2.584, 8.311, 5.16], [6.588, 9.946, 7.226], [4.631, 7.074, 8.076], [10.12, 0.022, 1.869], [7.526, 4.416, 5.453], [7.207, 9.466, 1.965], [8.742, 7.761, 5.909], [7.94, 2.334, 7.841], [9.651, 3.381, 2.766], [4.474, 9.657, 10.211], [5.717, 7.826, 4.889], [6.175, 2.108, 3.201], [1.567, 8.19, 9.063], [2.016, 2.646, 3.205], [3.487, 1.057, 6.043], [2.119, 0.491, 0.47], [3.424, 4.68, 5.486], [0.548, 10.033, 6.63], [9.183, 10.466, 9.384], [8.492, 0.355, 4.986], [0.258, 6.485, 4.07], [2.909, 5.58, 10.338]], "O": [[3.63, 7.689, 9.799], [7.235, 6.356, 4.948], [3.515, 9.468, 1.409], [10.64, 6.794, 8.872], [5.832, 0.177, 2.355], [1.293, 7.346, 0.322], [0.118, 9.589, 8.612], [6.967, 9.526, 5.09], [5.622, 3.04, 9.401], [9.791, 3.774, 0.878], [8.172, 1.912, 3.538], [2.04, 8.657, 7.198], [1.085, 4.78, 10.5], [7.195, 1.153, 6.253], [4.134, 2.948, 6.54], [3.971, 4.13, 0.787], [4.666, 5.389, 6.916], [2.452, 6.32, 8.329], [3.419, 6.574, 1.498], [5.846, 5.993, 9.416], [1.995, 2.38, 10.466], [5.614, 8.811, 8.732], [0.587, 4.224, 3.578], [4.47, 6.2, 4.247], [0.187, 1.73, 2.591], [8.508, 10.46, 0.649], [0.243, 8.314, 5.489], [7.414, 0.492, 8.676], [6.75, 3.905, 7.266], [9.822, 6.0, 6.066], [9.19, 7.546, 3.972], [8.463, 4.672, 3.607], [8.328, 8.672, 9.071], [0.055, 3.92, 8.226], [10.358, 0.879, 5.456], [1.904, 6.244, 5.492], [9.873, 1.527, 8.236], [9.039, 3.165, 6.17], [0.999, 9.656, 1.555], [10.667, 0.87, 10.68], [1.925, 2.189, 5.0], [3.471, 3.985, 3.505], [2.888, 1.072, 2.292], [9.01, 9.705, 6.598], [8.34, 5.719, 10.273], [4.149, 0.979, 10.496], [8.348, 3.062, 9.7], [6.464, 5.574, 1.558], [1.697, 4.076, 6.461], [4.788, 0.027, 7.094], [8.352, 7.791, 1.118], [1.689, 7.658, 3.292], [4.527, 1.16, 4.237], [4.176, 9.026, 3.984], [8.826, 10.03, 3.214], [1.687, 1.076, 7.293], [6.537, 7.882, 2.994], [6.03, 3.717, 4.387], [2.186, 10.258, 5.226], [6.05, 8.798, 0.47], [6.839, 7.819, 6.849], [6.45, 2.977, 1.487], [10.108, 6.124, 2.166], [3.496, 4.085, 9.014], [4.256, 7.935, 6.294], [2.48, 9.913, 9.702]]}}, "structure_relaxed_by_dft": {"cubic_cell_side_angstrom": 10.667, "positions_angstrom": {"Al": [[4.116, 10.479, 2.952], [2.255, 8.101, 1.667], [3.891, 2.775, 10.194], [4.963, 3.859, 7.864]], "Hf": [[7.154, 7.467, 10.037], [0.427, 2.479, 6.591], [10.235, 6.071, 0.135], [4.611, 5.331, 2.396], [0.74, 5.631, 7.299], [7.99, 6.473, 2.67], [6.864, 4.154, 10.536], [10.652, 2.895, 9.932], [2.578, 8.267, 5.142], [6.598, 9.897, 7.234], [4.591, 7.039, 8.046], [10.101, 0.005, 1.866], [7.541, 4.439, 5.454], [7.185, 9.457, 1.959], [8.746, 7.728, 5.888], [7.92, 2.334, 7.811], [9.604, 3.343, 2.765], [4.463, 9.631, 10.171], [5.713, 7.812, 4.876], [6.127, 2.121, 3.211], [1.559, 8.179, 9.037], [2.006, 2.628, 3.195], [3.48, 1.028, 6.054], [2.112, 0.498, 0.456], [3.435, 4.623, 5.46], [0.539, 10.005, 6.616], [9.161, 10.462, 9.367], [8.462, 0.365, 4.977], [0.254, 6.425, 4.042], [2.887, 5.574, 10.317]], "O": [[3.614, 7.68, 9.781], [7.233, 6.364, 4.918], [3.505, 9.449, 1.395], [10.602, 6.791, 8.817], [5.816, 0.19, 2.353], [1.283, 7.328, 0.314], [0.111, 9.568, 8.599], [6.939, 9.514, 5.084], [5.618, 3.028, 9.377], [9.742, 3.768, 0.886], [8.13, 1.914, 3.532], [2.037, 8.618, 7.178], [1.055, 4.772, 10.461], [7.162, 1.152, 6.247], [4.15, 2.914, 6.539], [3.96, 4.128, 0.79], [4.657, 5.368, 6.882], [2.448, 6.305, 8.314], [3.395, 6.573, 1.496], [5.807, 5.953, 9.394], [1.993, 2.396, 10.452], [5.616, 8.741, 8.722], [0.58, 4.202, 3.569], [4.458, 6.181, 4.236], [0.191, 1.712, 2.593], [8.493, 10.433, 0.651], [0.234, 8.251, 5.515], [7.394, 0.503, 8.664], [6.752, 3.926, 7.264], [9.78, 5.93, 6.014], [9.189, 7.533, 3.945], [8.466, 4.679, 3.602], [8.28, 8.68, 9.032], [0.041, 3.916, 8.191], [10.338, 0.875, 5.441], [1.902, 6.199, 5.468], [9.853, 1.521, 8.21], [9.027, 3.141, 6.139], [1.005, 9.611, 1.543], [10.644, 0.881, 10.666], [1.945, 2.198, 5.003], [3.476, 3.96, 3.475], [2.883, 1.056, 2.293], [8.984, 9.684, 6.572], [8.307, 5.711, 10.221], [4.137, 0.985, 10.468], [8.345, 3.045, 9.673], [6.455, 5.579, 1.541], [1.727, 4.056, 6.485], [4.778, 0.001, 7.127], [8.337, 7.778, 1.091], [1.675, 7.631, 3.29], [4.505, 1.146, 4.245], [4.161, 8.997, 3.965], [8.8, 10.012, 3.212], [1.687, 1.059, 7.284], [6.527, 7.872, 2.98], [6.024, 3.737, 4.402], [2.17, 10.218, 5.216], [6.025, 8.78, 0.476], [6.841, 7.785, 6.828], [6.431, 2.996, 1.5], [10.088, 6.113, 2.142], [3.494, 4.09, 8.995], [4.255, 7.92, 6.278], [2.471, 9.9, 9.662]]}}, "run_times": ["melt and quench on the learned potential PET-MAD-S 1.6, 4 runs (100 atoms): 3,828 to 9,677 s each on 4 vCPUs (AMD EPYC, Intel Xeon).", "r²SCAN+rVV10 relaxation in VASP, 6 runs (100 atoms): 263 to 546 s each on 16 vCPUs (AMD EPYC, Intel Xeon).", "r²SCAN response to a field in VASP, 4 runs (100 atoms): 791 to 1,707 s each on 16 vCPUs (AMD EPYC, Intel Xeon).", "r²SCAN+rVV10 force constants in VASP, 4 runs (100 atoms): 533 to 1,133 s each on 16 vCPUs (AMD EPYC, Intel Xeon).", "r²SCAN+rVV10 elastic constants in VASP, 6 runs (100 atoms): 914 to 2,275 s each on 16 vCPUs (AMD EPYC, Intel Xeon).", "HSE06 levels in VASP, 4 runs (100 atoms): 156 to 182 s each on 16 vCPUs (Intel Xeon).", "r²SCAN optical spectrum in VASP, 4 runs (100 atoms): 500 to 559 s each on 16 vCPUs (AMD EPYC, Intel Xeon).", "melt and quench on the learned potential PET-MAD-S 1.6 (with VASP's single points, to correct its pressure), 2 runs (100 atoms): 6,383 to 8,681 s each on 4 vCPUs (AMD EPYC)."]}